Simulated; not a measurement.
{"formula": "AgVO3", "space_group": "Cm", "property": "elastic stiffness", "method": {"name": "r²SCAN, from the stresses under strains of about 1% with the atoms relaxed, at 0 K", "program": "dft", "known_error": "In our tests of r²SCAN on semiconductors and insulators without moments, the bulk modulus was typically 6% from the measured one (167 crystals), and the shear modulus 4%, mostly too high (57)."}, "notes": ["The constants are the independent ones, in Voigt's notation, with x along a and y in the plane of a and b.", "The first three moduli are a polycrystal's, as Hill's means of Reuss's and Voigt's bounds, and they give the sound speeds and the Debye temperature. The hydrostatic bulk modulus is a single crystal's, in the limit of zero pressure. The minimum conductivity is Cahill's estimate of what vibrations alone would carry in the same solid fully disordered, at high temperature, and isn't the crystal's.", "An elastically stable crystal can still have unstable vibrations.", "The remaining notes are on the crystal's structure and ground state.", "r²SCAN puts Cu's and Ag's filled d levels too high, so such a compound's gap is typically 0.8 to 1.5 eV too narrow, and can close."], "caution": "Some of these results are doubtful; see the notes after them.", "values": {"bulk_modulus_GPa": 89.3, "shear_modulus_GPa": 17.9, "young_modulus_GPa": 50.5, "poisson_ratio": 0.41, "elastically_stable": true, "elastic_constants_GPa": {"C11": 86.9, "C12": 74.6, "C13": 61.4, "C22": 244, "C23": 96.8, "C33": 111, "C44": 9.9, "C55": 31.9, "C66": 14.9, "C15": 7.5, "C25": 12.7, "C35": -3.5, "C46": 8.8}, "density_g_per_cm3": 5.51, "hydrostatic_bulk_modulus_GPa": 77.8, "bulk_modulus_bounds_GPa": [77.8, 101], "shear_modulus_bounds_GPa": [10.6, 25.3], "universal_anisotropy_index": 7.2, "bulk_over_shear_modulus": 4.98, "young_moduli_along_x_y_z_GPa": [48.3, 146, 53.3], "linear_compressibilities_along_x_y_z_per_TPa": [8.79, -0.21, 4.29], "longitudinal_sound_speed_km_per_s": 4.53, "transverse_sound_speed_km_per_s": 1.8, "mean_sound_speed_km_per_s": 2.04, "debye_temperature_K": 263, "minimum_lattice_thermal_conductivity_W_per_m_K": 0.84}, "measured": ["Measured on AgVO3 (orthorhombic): density 5200 kg/m³.", "Measured on AgVO3 (orthorhombic): density 5200 kg/m³, or 5.2 g/cm³."], "structure": {"cell": {"a": 18.106, "b": 3.553, "c": 8.012, "beta": 104.64}, "sites": [["Ag", "2a", 0, 0, 0], ["Ag", "2a", 0.0988, 0, 0.7311], ["Ag", "2a", 0.2973, 0, 0.9079], ["Ag", "2a", 0.5508, 0, 0.3697], ["V", "2a", 0.2294, 0, 0.4303], ["V", "2a", 0.4205, 0, 0.6383], ["V", "2a", 0.6772, 0, 0.0944], ["V", "2a", 0.8719, 0, 0.3021], ["O", "2a", 0.1428, 0, 0.4645], ["O", "2a", 0.2005, 0, 0.1529], ["O", "2a", 0.2894, 0, 0.6247], ["O", "2a", 0.3601, 0, 0.3651], ["O", "2a", 0.4279, 0, 0.8517], ["O", "2a", 0.5129, 0, 0.6302], ["O", "2a", 0.5852, 0, 0.104], ["O", "2a", 0.6712, 0, 0.8814], ["O", "2a", 0.7389, 0, 0.3607], ["O", "2a", 0.8126, 0, 0.1024], ["O", "2a", 0.8989, 0, 0.575], ["O", "2a", 0.9587, 0, 0.27]], "relaxed_in": "r²SCAN", "starting_structure": "a calculated one from the Materials Project"}, "ground_state": {"method": "r²SCAN", "program": "dft", "energy_above_hull_meV_per_atom": 0, "magnetic_order": "none"}, "notes_on_the_results": {"notes": ["The crystal is so anisotropic that its polycrystal's shear modulus, and what follows from that, is only a rough guide."]}, "run_times": {"this_property": ["r²SCAN relaxation in a fixed cell for the elastic constants, 9 runs (20 atoms, 96 k-points): from 68 s (2 steps) to 3.8 min (6 steps) on 4 vCPUs, summing to 22 min."]}}